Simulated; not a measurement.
{"formula": "CdZrWO6", "space_group": "P4_2nm", "property": "spin–orbit splittings at the band edges", "method": {"name": "r²SCAN with spin–orbit coupling", "program": "dft", "known_error": "In our tests on 11 semiconductors with no atom heavier than tellurium, r²SCAN's split-off energies were typically 5% under the measured ones (in Carrier and Wei, arXiv:cond-mat/0403409), while its gaps are usually too narrow, and its spin splittings have had only one test against measurement (Sakano et al., arXiv:1205.3005)."}, "notes": ["The bands, and so the gap, were made self-consistent with spin–orbit coupling, with no atom moved.", "Coordinates of k are in the reciprocal axes of the conventional cell.", "The remaining notes are on the crystal's structure and ground state.", "The gap in r²SCAN is typically 20 to 30% too narrow, by our tests."], "values": {"r²SCAN_gap_without_the_coupling_eV": 2.75, "r²SCAN_gap_with_the_coupling_eV": 2.72, "valence_top_at": "Γ", "conduction_bottom_at": "near k = (0.29, 0, 0)", "valence_spin_splitting_meV": 0, "valence_spin_splitting_coefficient_α_eV_Å": "under 0.05", "conduction_spin_splitting_meV": 3}, "structure": {"cell": {"a": 4.881, "c": 9.562}, "sites": [["Cd", "2a", 0, 0, 0], ["Zr", "2a", 0, 0, 0.3303], ["W", "2a", 0, 0, 0.6654], ["O", "4c", 0.1788, 0.1788, 0.5101], ["O", "4c", 0.2009, 0.2009, 0.8043], ["O", "4c", 0.2234, 0.2234, 0.1802]], "relaxed_in": "r²SCAN", "starting_structure": "a calculated one from the Alexandria database"}, "ground_state": {"method": "r²SCAN", "program": "dft", "energy_above_hull_meV_per_atom": 86, "magnetic_order": "none"}, "notes_on_the_results": {"notes": ["Without the coupling, neither edge is a threefold level that lies clear of the other bands, so no split-off energy is given.", "Spins at the valence edge: the band's two branches lie within 1 meV of each other. Near Γ they have no splitting that is linear in k, or one with a coefficient under 0.05 eV Å.", "Spins at the conduction edge: the band's two branches lie 3.4 meV apart. The edge is a valley away from the k-points at which time reversal makes them meet, so it has no linear coefficient. Of such points the band comes nearest to the edge at Γ, 67 meV higher, near which its branches part by 2αk, with α of 0.14 eV Å across [0 0 1] and next to nothing along it."]}, "run_times": {"this_property": ["r²SCAN+SOC single point with band energies (18 atoms, 75 k-points, with a search for the band edges over many further k-points): 49 s on 16 vCPUs (Intel Xeon)."]}}